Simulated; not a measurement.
{"formula": "V2Ir9Pt", "space_group": "P4/mmm", "property": "optical response and colour of a metal", "method": {"name": "r²SCAN", "program": "dft", "known_error": "In our tests on 21 metals, its reflectance near 633 nm missed the measured one by 4 percentage points in the median, but by 19 to 28 in copper, TiN and AuAl₂, and in an earlier test by 38 in VN."}, "notes": ["The spectrum is that of independent particles, without local fields or spin–orbit coupling. The free electrons' damping isn't calculated, but taken as 0.1 eV. The transitions between bands are smeared by 0.1 eV, and their lifetimes, which would smooth peaks and dips, are left out.", "A reflectance is a flat surface's at normal incidence, and the colour is that of its mirror reflection in daylight. They and ε are means over polarisations. The film is free-standing and has that mean ε, and the sunlight is AM1.5G. The sphere is far smaller than the wavelength, and a value for a range is a mean over photon energy.", "The lowest plasmon is taken as the first energy at which ε₁ rises through zero with an ε₂ under 2, or under 5 if that zero is sharp."], "values": {"unscreened_plasma_energy_of_free_electrons_eV": 5.17, "least_unscreened_plasma_energy_over_polarisations_eV": 3.85, "polarisation_of_plasmon_and_onset": "across c", "lowest_plasmon_eV": null, "interband_onset_eV": null, "reflectance_percent": {"450 nm": 72, "550 nm": 70, "633 nm": 71, "650 nm": 72}, "permittivity_at_633_nm": {"ε1": -15, "ε2": 44}, "interband_ε2": {"0.5 eV": 157, "0.75 eV": 85, "1 eV": 81, "1.25 eV": 74, "1.5 eV": 59, "2 eV": 43, "3 eV": 24, "5 eV": 8.3}, "plasmonic_quality_−ε1/ε2_at_633_nm": 0.34, "colour_CIELAB": {"L*": 87, "a*": 1, "b*": -1, "C*": 1}, "sunlight_absorbed_by_an_opaque_piece_percent": 26, "daylight_through_a_10_nm_film_percent": 8, "width_of_hyperbolic_range_eV": 0.0, "absorption_of_a_small_sphere_in_water_um2_per_um3": {"400 to 700 nm": 6.8, "700 to 1350 nm": 2.2}, "mean_interband_ε2_from_800_to_2500_nm": 83}, "structure": {"cell": {"a": 3.827, "c": 11.502}, "sites": [["V", "2g", 0, 0, 0.3311], ["Ir", "1c", 0.5, 0.5, 0], ["Ir", "2e", 0, 0.5, 0.5], ["Ir", "2h", 0.5, 0.5, 0.336], ["Ir", "4i", 0, 0.5, 0.1741], ["Pt", "1a", 0, 0, 0]], "relaxed_in": "r²SCAN", "starting_structure": "a calculated one from the Alexandria database"}, "ground_state": {"method": "r²SCAN", "program": "dft", "energy_above_hull_meV_per_atom": 34, "magnetic_order": "none"}, "notes_on_the_results": {"notes": ["The free electrons' plasma energy is 5.17 eV (5.7 across c and 3.8 along c). The plasmon is given for light polarised across c, where the crystal conducts best. That polarisation's ε₁ first rises through zero at 8.42 eV, but with an ε₂ of 3.5 that is too damped to count as a plasmon. With such a loss a zero counts only if its width is under a fifth of its energy, and this one's width is 3.95 eV. That polarisation has no plasmon up to 24 eV.", "For light polarised across c, the ε₂ of the transitions between bands is already over 1 at 0.3 eV, the lowest energy that is looked at, so no onset is given.", "At 633 nm, depending on the polarisation, it reflects 71% across c and 73% along c, a contrast of 2 points.", "The absorption of a small sphere of it in water has no strong, clear peak between 0.5 and 5 eV, but rises to 49 μm² per μm³ by 5 eV. The sphere's plasmon needs ε₁ near −3.5 and a small ε₂.", "From 0.80 eV to 1.12 eV, ε₁ is negative for one polarisation and positive for another. But to count as hyperbolic it has to be larger in size than ε₂ in both, and no such range is 0.05 eV wide. Within that stretch it comes nearest at 0.92 eV, where ε is −30 + 75i across c and 16 + 95i along c."]}, "run_times": {"this_property": ["r²SCAN single point with independent-particle optics (12 atoms, 384 k-points, 192-point k-mesh for the optics, 214 bands, k·p interpolation between the k-points): 96 s on 4 vCPUs (Intel Xeon)."]}}